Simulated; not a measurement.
{"formula": "Y2S3", "space_group": "P2_1/m", "property": "relaxed structure and ground state", "method": {"name": "r²SCAN", "program": "ABINIT 10.8.3", "in_general": "The crystal is relaxed with density functional theory in ABINIT, a plane-wave PAW code, using r²SCAN, a meta-GGA functional, with spin. DFT starts from a learned potential's guess (PET-MAD or PET-OMat) where that lies near the starting structure, and from the starting structure too where the guess goes far. A few collinear magnetic orders are tried wherever a moment survives, and the relaxation keeps the starting symmetry unless such an order lowers it. All this is at 0 K, for perfectly ordered crystals, without zero-point energy, spin–orbit coupling, a Hubbard U or long-range dispersion forces. ABINIT's PAW files are the JTH set, which was made with PBE."}, "values": {"volume_Å3_per_atom": 23.91, "density_g_per_cm3": 3.81, "formation_energy_eV_per_atom": -2.412, "band_gap_eV": 1.89, "least_direct_gap_eV": 1.89, "magnetic_order": "none"}, "structure": {"cell": {"a": 10.199, "b": 4.033, "c": 17.642, "beta": 98.64}, "sites": [["Y", "2e", 0.0129, 0.25, 0.1011], ["Y", "2e", 0.3113, 0.25, 0.48], ["Y", "2e", 0.3126, 0.25, 0.7796], ["Y", "2e", 0.3757, 0.25, 0.0699], ["Y", "2e", 0.6703, 0.25, 0.7185], ["Y", "2e", 0.9515, 0.25, 0.3852], ["S", "2e", 0.1321, 0.25, 0.9687], ["S", "2e", 0.1818, 0.25, 0.3185], ["S", "2e", 0.2305, 0.25, 0.6274], ["S", "2e", 0.4485, 0.25, 0.9248], ["S", "2e", 0.4928, 0.25, 0.232], ["S", "2e", 0.5492, 0.25, 0.5757], ["S", "2e", 0.7898, 0.25, 0.8687], ["S", "2e", 0.8617, 0.25, 0.2177], ["S", "2e", 0.8843, 0.25, 0.5326]], "relaxed_in": "r²SCAN", "starting_structure": "a measured one from the Crystallography Open Database", "before_relaxation": {"space_group": "P2_1/m", "cell": {"a": 10.174, "b": 4.011, "c": 17.523, "beta": 98.6}, "sites": [["Y", "2e", 0.0132, 0.25, 0.102], ["Y", "2e", 0.3111, 0.25, 0.4797], ["Y", "2e", 0.3131, 0.25, 0.7798], ["Y", "2e", 0.375, 0.25, 0.0699], ["Y", "2e", 0.6711, 0.25, 0.719], ["Y", "2e", 0.9507, 0.25, 0.3847], ["S", "2e", 0.1337, 0.25, 0.9683], ["S", "2e", 0.1794, 0.25, 0.3155], ["S", "2e", 0.2326, 0.25, 0.6269], ["S", "2e", 0.4486, 0.25, 0.9243], ["S", "2e", 0.4923, 0.25, 0.232], ["S", "2e", 0.5495, 0.25, 0.5758], ["S", "2e", 0.7891, 0.25, 0.8698], ["S", "2e", 0.8629, 0.25, 0.2183], ["S", "2e", 0.8847, 0.25, 0.5333]]}}, "measured": ["Measured at 293 K: a = 10.174 Å, b = 4.011 Å, c = 17.523 Å and β = 98.60° (European Journal of Solid State and Inorganic Chemistry 29, 1015, 1992; COD 4030479). The relaxed volume is 1.5% larger. In the measured cell, the relaxed fractional coordinates put every atom within 0.06 Å of its measured place."], "notes_on_the_results": {"notes": ["Relaxed Y₂S₃: space group P2_1/m, 30 atoms in the primitive cell, 23.91 Å³ per atom, 3.81 g/cm³", "Neighbours: Y1 and Y3 have 6 S at 2.69 to 2.86 Å [YS₆ octahedron, angles 77 to 109°]. Y2, Y4 and Y6 have 7 S at 2.69 to 2.96 Å. Y5 has 6 S at 2.63 to 2.83 Å [YS₆ octahedron, angles 84 to 99°]. S1, S2 and S3 have 4 Y at 2.66 to 2.95 Å. S4 and S6 have 4 Y at 2.63 to 2.77 Å. S5 and S7 have 5 Y at 2.75 to 2.94 Å. S8 has 4 Y (2 at 2.69, 1 at 2.75 and 1 at 2.96 Å). S9 has 5 Y (1 at 2.79, 2 at 2.82 and 2 at 2.87 Å). The shortest Y–Y distance is 3.80 Å.", "Formation energy: −2.412 eV per atom, from hcp Y (space group P6_3/mmc, ferromagnetic in r²SCAN, unlike the real metal; the moments lower it by about 40 meV per atom) and orthorhombic S₈ (space group Fddd).", "Magnetism: no moments survive from a start with parallel spins.", "Band gap (r²SCAN): 1.89 eV, direct, at Γ."]}, "run_times": {"this_calculation": ["ABINIT, r²SCAN single point, 2 runs (30 atoms): 12 min (30 k-points) and 14 min (8 k-points, spin-polarised, light settings) on 16 vCPUs (AMD EPYC).", "The learned potential PET-OMat, finite-difference Hessian to precondition DFT's relaxation (30 atoms): 19 s on 4 vCPUs (Intel Xeon).", "ABINIT, r²SCAN relaxation (30 atoms, 8 k-points, 3 steps): 26 min on 16 vCPUs (AMD EPYC).", "ABINIT, r²SCAN single point with band energies (30 atoms, 16 k-points, bands at 57 k-points): 19 min on 16 vCPUs (AMD EPYC).", "Together these used 19 vCPU-hours."]}}